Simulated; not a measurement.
{"film": "amorphous Ga–Zn oxide (Ga:Zn = 1:2)", "defect": "an oxygen vacancy", "method": "Plane-wave PAW DFT in VASP 6.6.1, with the potentials In_d, Ga_d_GW, Zn, O and H, at 450 eV, in a periodic amorphous cell of about 72 metal atoms, made self-consistent at the one k-point (¼, ¼, ¼). Each run begins with a rough one in PBEsol, which in a charged cell gives a BRMIX warning, as it starts from neutral atoms. Every run is a single point at a structure that r²SCAN relaxed in our DFT code, in a cell that a learned potential had quenched. A defect's structure is a minimum from a search about one site. It needn't be the lowest there, nor its charge the stable one. The cell has one defect for about 100 O, and a uniform background cancels any charge. Its O are matched to the perfect film's by the least movement, which also names any vacant site, and a distance from the defect is from the nearest of that site and its H. r²SCAN and LAK are meta-GGAs, and HSE06 is a screened hybrid. A shift is a core electron's binding energy, as XPS sees it, less its element's mean in the perfect cell. An initial-state shift has no hole, and is that of the depth of r²SCAN's 1s level, for the metals too. A shift with the hole comes from the cost in total energy of taking an electron from one atom's O 1s, In 3d, Ga 2p or Zn 2p shell and out of the cell, while the valence electrons relax, without spin, and the atoms and the other core electrons are held. That cost less the 1s level's depth is set against its mean over eight O, or two atoms of that metal, drawn at random from the perfect cell, and the difference is added to the initial-state shift. A defect's cell is aligned with the perfect one on the levels of the half of the atoms that lie furthest from the defect. The atoms described are any hydroxyl's O, the nearest metal to any H on metal and, where electrons are trapped, the nearby metal or pair of metals whose spheres gain most s electrons in r²SCAN. Beside an H, those must also match the metals that hold the electrons in our DFT code. If that leaves no O or no metal, the most changed one is added, which is that within 4 Å whose 1s level the defect moves most, up or down. In, Ga and Zn count as bonded to O within 2.65, 2.35 and 2.5 Å, and to H within 2.45, 2.2 and 2.25, and H to O within 1.3.", "film's_making": "The film is modelled by 7 cubic, periodic and stoichiometric cells of 156 atoms, with no surface and no hydrogen of their own. A learned potential cooled each from a melt, at 30 K/ps from 1,900 to 700 K, at no pressure. Most compositions were cooled more slowly, but those like this one then tend to crystallise. 1 more of this film's cells was dropped for beginning to crystallise. r²SCAN relaxed the cells to zero pressure, though a cube keeps a shear stress of about 1 GPa, and aged them: it put a vacancy (neutral, and +2) or a proton at each O, or a hydride beside each metal atom, relaxed, undid that and relaxed again, and kept any form that was over 0.04 eV lower with no O–O or metal–metal bond. A wider search can still find lower ones. A sputtered or ALD film isn't made so, and its structure may differ.", "known_errors": "An initial-state shift can have the wrong sign beside a defect: in our first 450 or so defects, r²SCAN's hole added 0.4 to 1.0 eV at a hydroxyl, and took 0.3 to 1.0 eV from a metal with trapped electrons, 0.2 ± 0.1 from a hydride's metal and 0.1 ± 0.2 from an O beside a vacancy. Beside a charged defect that was alone, with no free carriers, the shifts would be roughly 0.2 eV higher for each positive charge and lower for each negative one, which can be 100% of them, and that isn't added. The few drawn atoms leave the zero of the shifts with a hole unsure by about 0.04 eV, or 8% of a shift of 0.5 eV. In five defects' cells, a cutoff of 600 eV or four k-points moved r²SCAN's shifts by at most 0.01 eV, or 2% of their mean size. Between gases, such shifts were within about 5% of those of PySCF with all electrons, though each metal had only two or three gases. No larger cell was tried, and no second code has repeated a film.", "lab_check": "Against hydroxyls' measured O 1s shifts in eight crystalline hydroxides and oxyhydroxides, r²SCAN's were 14% (0.16 eV) off on average, mostly too small, which passes our bar of 25%. LAK's and HSE06's were 12% off. In amorphous InGaZnO₄, ZnGa₂O₄ and ZnAl₂O₄, seven separations of O 1s from a metal's line, less the same in that metal's own oxide, were 92% (0.23 eV) off in r²SCAN, which misses that bar, though the sources themselves scatter by 0.1 to 0.3 eV. The shifts of metal–metal bonds in GaSe and InSe had the right sign and were 33% too small, but are too few for a test. No shift at a vacancy or a hydride was checked.", "series": "XPS shifts: oxygen vacancies in amorphous Ga–Zn oxide (Ga:Zn = 1:2)", "cell": {"name": "cell 1, site 117", "atoms_with_no_defect": "Ga24 Zn48 O84", "side_Å": 12.56, "film's_density_g/cm³": 5.14}, "charge": "0", "metals_about_the_vacant_site_in_the_perfect_film": "Ga2Zn", "atoms_within_4_Å_of_the_defect_or_described_below,_by_their_numbers_in_this_cell,_xyz_in_Å": "the vacant site: 0.00 0.00 0.00; Zn 55: -1.20 0.73 0.62; Ga 16: -0.69 -1.53 0.99; O 146: 1.66 -0.79 -1.39; Ga 17: 1.78 1.11 -1.12; O 96: -1.16 -0.38 -2.18; O 88: -0.65 1.88 2.01; O 85: 1.46 2.44 0.12; Ga 3: 0.28 -1.47 -2.44; O 89: -2.91 0.93 -0.40; O 74: 0.48 -3.00 0.92; O 83: -2.28 -2.22 0.11; Zn 43: -2.81 -0.88 -1.30; O 102: 1.14 1.78 -2.67; Ga 9: 0.98 2.69 1.97; O 99: -0.93 -1.95 2.82; Zn 27: 2.25 -2.38 1.50; Zn 32: -0.80 0.96 -3.46; O 94: 1.95 -1.13 2.92; O 81: 3.63 0.72 -0.90; Ga 13: 3.48 -1.16 -1.16; O 114: 0.00 -3.28 -2.29", "about_this_form": ["The film doesn't go back once this defect is undone, so its changes include a lasting rearrangement."], "atoms": [{"line": "O 1s of atom 74", "is": "the most changed O within 4 Å", "neighbours_(and_how_many_O_each_metal_has)": "Ga at 1.89 Å (3 O), Ga at 1.89 Å (5 O), Zn at 1.96 Å (4 O)", "from_the_defect_Å": 3.18, "in_the_perfect_film": "Ga at 1.81 Å (4 O), Ga at 1.83 Å (4 O), Zn at 1.99 Å (4 O)", "moved_from_there_Å": 0.2, "initial-state_shift_in_r²SCAN_eV": -0.57, "of_which_the_change_from_the_perfect_film_eV": -0.84, "shift_with_the_hole_eV": {"r²SCAN": -0.66, "LAK": -0.67, "HSE06": -0.7}}, {"line": "Ga 2p of atom 16", "is": "a metal with a share of the trapped electrons", "neighbours": "O at 1.89, 1.90 and 1.95 Å; nearest metal Zn at 2.34 Å", "from_the_defect_Å": 1.94, "in_the_perfect_film": "O at 1.81, 1.85, 1.86 and 1.88 Å; nearest metal Zn at 2.65 Å", "moved_from_there_Å": 0.4, "s_electrons_gained_in_r²SCAN": 0.12, "initial-state_shift_in_r²SCAN_eV": -0.48, "of_which_the_change_from_the_perfect_film_eV": -0.38, "shift_with_the_hole_eV": {"r²SCAN": -0.97, "LAK": -1.02, "HSE06": -1.05}}, {"line": "Zn 2p of atom 55", "is": "a metal with a share of the trapped electrons", "neighbours": "O at 1.88 and 2.01 Å; nearest metal Ga at 2.34 Å", "from_the_defect_Å": 1.53, "in_the_perfect_film": "O at 1.87, 1.97, 2.00 and 2.05 Å; nearest metal Ga at 2.65 Å", "moved_from_there_Å": 0.51, "s_electrons_gained_in_r²SCAN": 0.12, "initial-state_shift_in_r²SCAN_eV": 0.84, "of_which_the_change_from_the_perfect_film_eV": 0.64, "shift_with_the_hole_eV": {"r²SCAN": 0.22, "LAK": 0.18, "HSE06": 0.16}}], "other_atoms_within_4_Å": {"columns": "the atom (and its neighbours), its distance from the defect in Å, its initial-state shift in r²SCAN, and the change in that from the perfect film, in eV", "rows": ["O 146 (Ga3) 2.31 0.78 0.69", "Ga 17 (4 O, was 5 O) 2.38 0.66 0.55", "O 96 (GaZn2) 2.50 -0.35 -0.06", "O 88 (GaZn2) 2.83 -0.34 -0.16", "O 85 (Ga3) 2.84 0.29 0.32", "Ga 3 (4 O) 2.87 -0.31 -0.07", "O 89 (GaZn3) 3.09 0.34 -0.33", "O 83 (GaZn3) 3.19 -0.19 -0.05", "Zn 43 (5 O, was 4 O) 3.22 -0.20 -0.15", "O 102 (GaZn3) 3.41 0.01 0.08", "Ga 9 (4 O) 3.47 0.08 0.12", "O 99 (Ga2Zn2, was GaZn3) 3.55 -0.74 -0.42", "Zn 27 (4 O) 3.61 -0.53 -0.36", "Zn 32 (4 O) 3.68 0.07 0.16", "O 94 (Zn3) 3.69 -0.95 -0.42", "O 81 (Ga3) 3.81 0.70 0.27", "Ga 13 (4 O) 3.85 0.50 0.24", "O 114 (Ga2Zn) 4.00 0.11 0.12"]}, "initial-state_shifts_in_r²SCAN_of_the_cell's_83_O": {"mean_change_from_the_perfect_film_of_the_12_within_4_Å_eV": -0.07, "greatest_eV": {"here": 1.01, "at_the_same_sites_in_the_perfect_film": 1.04}, "number_over_+0.8_eV": {"here": 3, "at_the_same_sites_in_the_perfect_film": 3}}, "mean_seconds_for_one_hole_on_16_vCPUs,_with_the_last_two_starting_from_r²SCAN's_orbitals": {"the start in PBEsol": 248, "r²SCAN": 333, "LAK": 341, "HSE06": 2366}, "run_times": ["r²SCAN ground state, with core levels and field gradients, in VASP, 2 runs (155 to 156 atoms): 458 to 563 s each on 16 vCPUs (AMD EPYC).", "single points with a core hole in r²SCAN, then LAK, then HSE06, in VASP, 3 runs (155 atoms): 3,017 to 3,691 s each on 16 vCPUs (AMD EPYC, Intel Xeon).", "LAK ground state, with core levels and field gradients, in VASP (155 atoms): 353 s on 16 vCPUs (AMD EPYC).", "HSE06 ground state, with core levels and field gradients, in VASP (155 atoms): 3,922 s on 16 vCPUs (AMD EPYC)."]}